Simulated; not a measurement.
{"fragment": "CH2", "formula": "CH2", "covered_by": "(Cp)*, 3 in the cell, or 1.9 a nm²", "abbreviations": {"Cp": "cyclopentadienyl, C5H5"}, "face": "Rh(111)", "about": "Part of a network of reactions for the thermal atomic layer deposition of Rh on itself. The slab was cut from the crystal at rev-vdW-DF2's lattice (a = 3.811 Å), and is 6.6 Å thick, with its lowest 50% of atoms held. In rev-vdW-DF2's tests of this slab with Cl, CO and an adatom, a finer k-mesh than the energies' moved an energy of adsorption by up to 0.01 eV (0.6%), a wider cell (where the site was the same) by 0.04 eV (2.1%), and more held layers by 0.06 eV (3.0%), where the percentages are of those energies' mean size. The clean slab has no moment in rev-vdW-DF2, but r²SCAN+rVV10 has a magnetic state that is 3 meV an atom lower, which isn't used.", "method": "Plane-wave PAW DFT in our DFT code. rev-vdW-DF2 made the structures and vibrations, from starts that learned potentials proposed, and r²SCAN+rVV10, optB88-vdW and RPBE are single points on those structures. optB88-vdW is close kin to rev-vdW-DF2, so their agreement shows little. RPBE has no dispersion, so it binds large fragments too weakly, to the slab and to each other. A star marks what is adsorbed. Energies are electronic, with no zero-point energy unless they say so. PET-MAD ran with D3 dispersion. The slab is Rh100, with its lowest 50 atoms held, in a cell of 1.57 nm² by 22.5 Å, with a dipole correction. Its k-mesh is 2×2 shifted for structures and 3×3 for energies, which are extrapolated from a Gaussian smearing of 0.2 eV. Each energy had a search for lower electronic states. rev-vdW-DF2's also tested for a magnet, and the other methods have spin only where it found one. In a bond or a structure the slab's atoms are marked (s) and the layer's (l), and z is from the slab's highest atom under the layer alone. Atoms count as bonded within 1.22 times the sum of their covalent radii plus 0.1 Å, and hollows of different stacking aren't told apart. Wavenumbers are with the slab held still, so by the reduced mass the stretch of a bond to one of its atoms is too low, by up to about half where that atom is much the lighter. The layer is held still too, so the stretch of a heavy atom's bond to one of its light atoms can be several times too low. The layer's copies are spectators, and whatever the equation names is added to them. Every structure has that same count, which stay whole on the slab but are arranged anew, and its energy is taken against the layer alone, as its own search arranged it, which needn't be the lowest way. What is added can squeeze the spectators into the rest of a small cell, which can cost more than on a wide face at this coverage. Only a metal atom that is added, bare or in a complex, may bond to spectators, and not if one of its ligands is their like. Any other bond to one counts as another species, and so as another step. Whether such a layer would form, or last at a process's temperature, isn't tested here.", "the_layer_alone_in_rev-vdW-DF2": {"copies_by_their_bonds": {"C to 1 Rh (×5)": 3}}, "known_errors": ["Against 9 binding energies of H, O and small molecules on Ru, Rh and Ir, derived from measurements, the mean absolute error was 0.33 eV (29% of the mean size) in rev-vdW-DF2, 0.49 (43%) in r²SCAN+rVV10, 0.33 (29%) in optB88-vdW and 0.29 (25%) in RPBE. In rev-vdW-DF2, all of them were too strong. RPBE's error is mostly that of NH₃ and two alkanes, which it binds too weakly or not at all. In rev-vdW-DF2, 7 differences between them of over 0.2 eV (0.61 on average) were 25% off, and 100% had the right sign. So rev-vdW-DF2 missed our pass mark (0.2 eV and 25%, with differences under 50% off and 85% right in sign). Trends between faces are barely tested. No measured case had a halogen, a precursor or a large ligand, or was on Mo or a compound.", "That check is of clean faces. Among spectators only two values were checked, water's binding among O on Ru and CO's barrier to burning among O on Rh (with 0.44 of a layer, against the measured 0.5), and the mean absolute error was 0.18 eV (20% of the mean size) in rev-vdW-DF2, 0.33 (37%) in r²SCAN+rVV10, 0.18 (21%) in optB88-vdW and 0.27 (30%) in RPBE. These are too few for a pass.", "A lower arrangement may exist. A fragment that is no step's reactant has seldom had such a start.", "Of 161 random states and tops on covered faces, a search twice as long from another seed found one lower by over 0.1 eV for 29 (18%), by 1.12 eV at most, and only a higher one for 25. It found one for 1 of the 2 that had none.", "In 14 random cases with no spin in the narrower cells, VASP's r²SCAN+rVV10 gave the saddles' heights over their two ends within 0.008 eV of this program's on average (1.0% of their mean size), and 0.04 eV at worst."], "search": "The learned potential PET-MAD relaxed 73 starts, and then 32 changes to the lowest. Some were set aside, as a spectator broke up (10 starts); it bonded to a spectator (4 starts). Another learned potential relaxed the lowest again. DFT relaxed 4 of the proposed structures.", "reaction": "CH4(g) → CH2* + H2(g)", "its_energy_eV": {"covered": {"rev-vdW-DF2": 0.76, "r²SCAN+rVV10": 0.72, "optB88-vdW": 0.84, "RPBE": 1.31, "range": "0.59 eV, 65% of their mean size (0.12 eV without RPBE)", "signs": "agree"}, "clean": {"rev-vdW-DF2": 0.66, "r²SCAN+rVV10": 0.62, "optB88-vdW": 0.75, "RPBE": 1.19}}, "rise_from_the_clean_face_eV": {"rev-vdW-DF2": 0.1, "r²SCAN+rVV10": 0.11, "optB88-vdW": 0.09, "RPBE": 0.12, "range": "0.03 eV, 29% of their mean size (0.02 eV without RPBE)", "signs": "agree"}, "in_rev-vdW-DF2": {"bonded": "C to 3 Rh; H to 1 Rh", "bonded_on_the_clean_face": "C to 3 Rh; H to 1 Rh", "bonds_to_the_slab_Å": {"C1–Rh(s)": [2.02, 2.02, 2.16], "H2–Rh(s)": [1.8]}, "own_bonds_Å": {"C1–H2": 1.21, "C1–H3": 1.1}, "bader_charge_e": -0.31, "bader_charges_e": {"C1": -0.37, "H2": -0.01, "H3": 0.06}, "work_function_eV": {"the_layer_alone": 4.02, "with_it": 3.92}, "wavenumbers_cm-1": "243 337 414 507 605 685 1479 1949 2930", "to_the_nearest_spectators_Å": ["H2–H(l) 2.96", "H3–H(l) 3.40", "C1–H(l) 3.97"], "structure_Å": "C1 0.00 0.00 1.24; H2 0.01 1.15 1.61; H3 0.00 -0.50 2.23; Rh(s) -1.38 -0.67 -0.08; Rh(s) 1.36 -0.68 -0.08; Rh(s) 0.00 1.68 -0.11; H(l) -1.00 3.79 2.48; H(l) -2.68 -2.59 2.49; H(l) 3.68 -0.85 2.48"}, "notes": ["Some of the clean face's values are from a cell of another width."], "run_times": ["a search for a fragment's layers with the learned potential PET-MAD (160 atoms): 1,438 s on 16 vCPUs (AMD EPYC).", "anneals by molecular dynamics, and relaxations with a learned potential, and not DFT (130 atoms): 100 s on one shared H100.", "relaxations with a learned potential, and not DFT, 2 runs (130 to 133 atoms): 1 to 2 s each on one shared H100.", "rev-vdW-DF2 relaxation of a slab in our DFT code, 9 runs (130 to 133 atoms): 110 to 255 s each on 16 vCPUs (AMD EPYC, Intel Xeon).", "rev-vdW-DF2 single point on a slab in our DFT code, with a search for lower electronic states, 4 runs (130 to 133 atoms): 82 to 1,055 s each on 16 vCPUs (AMD EPYC).", "a search for a fragment's poses with the learned potential PET-MAD (103 atoms): 227 s on 16 vCPUs (Intel Xeon).", "a search for a fragment's poses among spectators with the learned potential PET-MAD (133 atoms): 445 s on 16 vCPUs (AMD EPYC).", "r²SCAN+rVV10 single point on a slab in our DFT code, with a search for lower electronic states, 2 runs (130 to 133 atoms): 305 to 442 s each on 16 vCPUs (AMD EPYC).", "optB88-vdW single point on a slab in our DFT code, with a search for lower electronic states, 2 runs (130 to 133 atoms): 140 to 247 s each on 16 vCPUs (AMD EPYC, Intel Xeon).", "RPBE single point on a slab in our DFT code, with a search for lower electronic states, 2 runs (130 to 133 atoms): 88 to 123 s each on 16 vCPUs (AMD EPYC).", "rev-vdW-DF2 force constants of an adsorbate by finite differences in our DFT code (133 atoms): 1,557 s on 16 vCPUs (Intel Xeon)."]}